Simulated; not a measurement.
{"formula": "CdGa2S4", "space_group": "I-4", "property": "Raman spectrum", "method": {"name": "harmonic modes at Γ, from force constants, Born charges and Raman tensors by perturbation theory in r²SCAN, with Placzek's formula for a powder's areas at 532 nm and 300 K, off resonance", "program": "The DFT code, with our own scripts for the modes, their symmetries and their areas", "known_error": "In our tests on 40 insulators, half of 110 measured Raman lines were met within 1.4%, and nine in ten within 7%; the line of largest area was the one that is measured strongest in 8 of 10 crystals (whose spectra we took from memory), and no efficiency was set against a measured one."}, "notes": ["Strongest means of largest area. Widths aren't calculated, and a narrow line may stand taller.", "Only a few kinds of bond are examined in naming a mode's motion, so it may also stretch others.", "Stability away from Γ wasn't calculated.", "The remaining notes are on the crystal's structure and ground state.", "The gap in r²SCAN is typically 20 to 30% too narrow, by our tests."], "caution": "Some of these results are doubtful; see the notes after them.", "structure": {"cell": {"a": 5.6, "c": 10.198}, "sites": [["Cd", "2a", 0, 0, 0], ["Ga", "2b", 0, 0, 0.5], ["Ga", "2c", 0, 0.5, 0.25], ["S", "8g", 0.2332, 0.2271, 0.6354]], "relaxed_in": "r²SCAN", "starting_structure": "a measured one from the Crystallography Open Database"}, "values": {"lines_allowed_by_symmetry": 13, "strongest_line_cm-1": 215, "strongest_line_percent_of_area": 65, "strongest_line_efficiency_1e-9_per_cm_per_sr": 1100, "total_efficiency_1e-9_per_cm_per_sr": 1600, "lines": [{"frequency_cm-1": 83, "symmetry": "B", "area_percent_of_strongest": 4, "kinetic_energy_and_motion": "Cd 58%, Ga 32%"}, {"frequency_cm-1": 84, "symmetry": "E", "area_percent_of_strongest": 17, "kinetic_energy_and_motion": "Cd 49%, S 30%, Ga 21%"}, {"frequency_cm-1": 135, "symmetry": "E", "area_percent_of_strongest": 12, "kinetic_energy_and_motion": "Ga 69%, S 27%"}, {"frequency_cm-1": 162, "symmetry": "B", "area_percent_of_strongest": 3, "kinetic_energy_and_motion": "Ga 60%, S 40%"}, {"frequency_cm-1": 215, "symmetry": "A", "area_percent_of_strongest": 100, "kinetic_energy_and_motion": "S 100%"}, {"frequency_cm-1": 235, "symmetry": "E", "area_percent_of_strongest": 6, "kinetic_energy_and_motion": "S 68%, Cd 17%, Ga 15%"}, {"frequency_cm-1": 248, "symmetry": "B", "area_percent_of_strongest": "<1", "kinetic_energy_and_motion": "S 51%, Ga 37%"}, {"frequency_cm-1": 305, "symmetry": "A", "area_percent_of_strongest": 7, "kinetic_energy_and_motion": "S 100%"}, {"frequency_cm-1": 318, "symmetry": "E", "area_percent_of_strongest": "<1", "kinetic_energy_and_motion": "S 61%, Ga 39%; stretches Ga–S"}, {"frequency_cm-1": 320, "symmetry": "B", "area_percent_of_strongest": "<1", "kinetic_energy_and_motion": "S 83%, Ga 17%; stretches Ga–S"}, {"frequency_cm-1": 356, "symmetry": "A", "area_percent_of_strongest": "<1", "kinetic_energy_and_motion": "S 100%; stretches Ga–S"}, {"frequency_cm-1": 358, "symmetry": "E", "area_percent_of_strongest": 2, "kinetic_energy_and_motion": "S 81%, Ga 19%; stretches Ga–S"}, {"frequency_cm-1": 363, "symmetry": "B", "area_percent_of_strongest": 1, "kinetic_energy_and_motion": "S 82%, Ga 18%; stretches Ga–S"}], "optical_modes_by_where_symmetry_allows_them": {"Raman": "3A", "Raman and infrared": "5B + 5E"}, "mean_electronic_permittivity": 5.36}, "measured": ["The measured highest Raman-active phonon that isn't an LO mode is 363 cm⁻¹, at room temperature, by Raman scattering, on a single crystal (Gallego-Parra et al., Journal of Applied Physics, 2019).", "A measured frequency includes anharmonicity, which a harmonic one leaves out, and a mode that the measurement doesn't see can lie higher.", "Measured: electronic permittivity 6.2 (along c, 300 K)."], "ground_state": {"method": "r²SCAN", "program": "dft", "energy_above_hull_meV_per_atom": 0, "magnetic_order": "none"}, "notes_on_the_results": {"notes": ["In the vibration at 215 cm⁻¹, with the largest move of an atom taken as 0.1 Å, the first-order changes of length include +0.03 to +0.04 Å for Ga–S (2.28 to 2.29 Å long) and +0.04 Å for Cd–S (2.54 Å long).", "For the three strongest lines, the sites with at least 15% of the kinetic energy are: S (100%) in the A line at 215 cm⁻¹; Cd (49%), S (30%) and Ga2 (19%) in the E line at 84 cm⁻¹; Ga1 (48%), S (27%) and Ga2 (21%) in the E line at 135 cm⁻¹. An element's sites are numbered in the structure's order.", "With a least direct gap of only 2.73 eV in r²SCAN, the Raman strengths are rough, and in our test a gap of 1.2 eV gave ZnO the wrong strongest line. They grow fast as a gap narrows, so any error in the gap shows in them, and a laser of 2.33 eV that is near the real gap, or above it, gives other strengths, by resonance.", "Polar modes are given at their transverse frequencies, with only the Raman area that is scattered within about 15 cm⁻¹ of those. Their longitudinal and oblique waves scatter at other frequencies, up to 390 cm⁻¹, and are left out of the lines, the total and the shares.", "The remaining notes are on the crystal's structure and ground state.", "Learned potentials relaxed some other structures of this formula and put them higher, and DFT didn't calculate them, so one may still be lower."]}, "run_times": {"this_property": ["r²SCAN DFPT Γ-point phonons, permittivity and Born charges with their ground state (7 atoms, 5×5×5 k-mesh, further k-points of its own for the field's response): 21 s on 16 vCPUs (AMD EPYC).", "r²SCAN DFPT Raman tensors and χ⁽²⁾ with their ground state (7 atoms, 4×4×4 k-mesh, 6×6×6 k-mesh for the density and further k-points of its own for the field's response): 88 s on 16 vCPUs (AMD EPYC).", "Together these used 29 vCPU-minutes."]}}